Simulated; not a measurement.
{"formula": "SrPtWO6", "space_group": "P312", "property": "electric field gradients and quadrupole couplings", "method": {"name": "r²SCAN", "program": "dft", "known_error": "In our tests on 74 crystals, 83 quadrupole couplings of various elements lay typically 10% from the measured ones, and within 25% four times in five, though small ones can be far off."}, "notes": ["The gradients are for atoms at rest. Vzz is the tensor's principal value of largest size. A coupling is the size of eQVzz/h, for the isotope's tabulated quadrupole moment Q (Stone, IAEA, INDC(NDS)-0833, 2021).", "Spin–orbit coupling is left out, which can move the gradients at and beside Pt and W. In our tests it moved some heavy elements' by next to nothing, and Bi's in Bi₂Se₃ by over half.", "We haven't compared a gradient at W with measurement, so the known error doesn't cover it.", "The remaining notes are on the crystal's structure and ground state.", "In our tests on compounds of Rh, Ir, Pd, Pt or Au with oxygen or a halogen, the gap in r²SCAN was typically 30 to 50% narrower than HSE06's, which may itself be too wide.", "With spin–orbit coupling a gap in r²SCAN is usually too narrow, so it needn't be nearer the real one than the gap without."], "structure": {"cell": {"a": 5.254, "c": 5.322}, "sites": [["Sr", "1a", 0, 0, 0], ["Pt", "1d", "1/3", "2/3", 0.5], ["W", "1f", "2/3", "1/3", 0.5], ["O", "6l", 0.3813, 0.0127, 0.2984]], "relaxed_in": "r²SCAN", "starting_structure": "a calculated one from the Alexandria database"}, "values": {"sites": {"Sr": {"Vzz_1e21_V_per_m2": -3.42, "asymmetry": 0.0, "isotope": "87Sr", "quadrupole_coupling_size_MHz": 25.2, "highest_NQR_line_MHz": 4.2}, "Pt": {"Vzz_1e21_V_per_m2": null}, "W": {"Vzz_1e21_V_per_m2": 14.9, "asymmetry": 0.0}, "O": {"Vzz_1e21_V_per_m2": 9.38, "asymmetry": 0.24, "Vzz_axis": "towards a neighbouring Pt", "isotope": "17O", "quadrupole_coupling_size_MHz": 5.81, "highest_NQR_line_MHz": 1.72}}}, "ground_state": {"method": "r²SCAN", "program": "dft", "energy_above_hull_meV_per_atom": 115, "magnetic_order": "none"}, "notes_on_the_results": {"notes": ["In 10²¹ V/m², Vzz comes out as +0.97 (asymmetry 0.00) at Pt. That isn't given as a value, since it's what is left of large parts that cancel, on which our codes have disagreed.", "By Löwdin's projections, O's p orbital along the axis of Vzz holds 1.50 electrons, and the two across it 1.70 each on average. These counts move charge from anions to cations, so they compare only between sites with like neighbours, and to about 0.03 electron. In our tests such counts followed large changes of a gradient, but not always those of about 10%."]}, "run_times": {"this_property": ["r²SCAN single point with electric field gradients (9 atoms, 7×7×7 k-mesh): 13 s on 4 vCPUs (AMD EPYC).", "r²SCAN single point (9 atoms, 7×7×7 k-mesh): 14 s on 4 vCPUs (AMD EPYC).", "Together these used 1.8 vCPU-minutes."]}}